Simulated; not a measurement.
{"formula": "C12H24Al2F12N24Zn3", "space_group": "R-3", "property": "band gap", "method": {"name": "HSE06, without phonons or spin–orbit coupling, but for the values that name the coupling", "program": "dft", "known_error": "In our tests on crystals of molecules or rare-gas atoms, HSE06's gap was 2 to 4.6 eV narrower than our G₀W₀'s and 3.8 narrower than one measured band gap, though 0.3 above one edge of absorption."}, "notes": ["HSE06's band edges were sought on its k-mesh, at points where the ground state's bands lie at or near their edges, and where its own levels pointed to a narrower gap. So a place that symmetry doesn't fix is usually taken from those bands, and is only rough.", "Coordinates of k are in the reciprocal axes of the conventional cell."], "values": {"band_gap_eV": 5.6, "gap_type": "indirect, but nearly direct", "valence_top_at": "near k = (0.04, −0.03, 0.81)", "conduction_bottom_at": "zone-boundary point k = (0, 0.5, 1)", "least_direct_gap_eV": 5.62, "least_direct_gap_at": "zone-boundary point k = (0, 0.5, 1)", "band_gap_with_spin_orbit_eV": 5.6}, "structure": {"cell": {"a": 12.471, "c": 17.267}, "sites": [["Zn", "3a", 0, 0, 0], ["Zn", "6c", 0, 0, 0.2071], ["Al", "6c", 0, 0, 0.3685], ["C", "18f", 0.0527, 0.5053, 0.7189], ["C", "18f", 0.0622, 0.4765, 0.8421], ["N", "18f", 0.0177, 0.5539, 0.2184], ["N", "18f", 0.0306, 0.4324, 0.9146], ["N", "18f", 0.042, 0.1572, 0.1501], ["N", "18f", 0.0662, 0.164, 0.0717], ["H", "18f", 0.0152, 0.4991, 0.6618], ["H", "18f", 0.0399, 0.2325, 0.2866], ["H", "18f", 0.0558, 0.5876, 0.0688], ["H", "18f", 0.0522, 0.8315, 0.552], ["F", "18f", 0.0516, 0.1315, 0.6986], ["F", "18f", 0.0557, 0.138, 0.4237]], "relaxed_in": "r²SCAN+rVV10", "starting_structure": "a measured one from the Crystallography Open Database"}, "ground_state": {"method": "r²SCAN+rVV10", "program": "dft", "energy_above_hull_meV_per_atom": 97, "band_gap_eV": 4.57, "magnetic_order": "none"}, "notes_on_the_results": {"notes": ["At their nearest, the two edges' k-points lie 0.28 Å⁻¹ apart.", "Spin–orbit coupling doesn't change the gap in r²SCAN on this structure, and so is taken not to change HSE06's."]}, "run_times": {"this_property": ["HSE06 single point with band energies (77 atoms, 2×2×2 k-mesh, bands at 1 k-point): 36 s on 16 vCPUs (Intel Xeon).", "r²SCAN single point, 2 runs (77 atoms): 8 s (3×3×3 k-mesh) and 28 s (54 k-points) on 16 vCPUs (Intel Xeon).", "r²SCAN single point with band energies, 3 runs (77 atoms, 3×3×3 k-mesh): from 25 s (bands at 19 k-points) to 41 s (bands at 48 k-points) on 16 vCPUs (Intel Xeon), summing to 1.7 min.", "r²SCAN+SOC single point with band energies (77 atoms, 3×3×3 k-mesh, with a search for the band edges over many further k-points): 50 s on 16 vCPUs (Intel Xeon).", "Together these used 59 vCPU-minutes.", "Of these, the runs added for a study of the band edges with spin–orbit coupling (methods run: r²SCAN, r²SCAN+SOC) used 50 vCPU-minutes.", "A calculation may also rest on runs that weren't added for it."]}}